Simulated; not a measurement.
{"title": "H₂O₂ breaking the C–Si back bond of (*Si)₂(*SiH)CH, on Si(100)-(2×1), with one H on each dimer atom", "sort": "cleavage of a back bond", "process": "chemical etching, by neutral molecules or atoms in a vacuum, with no ions, light or solvent", "equation": "(*Si)₂(*SiH)CH + H₂O₂(g) → (*Si)(*SiH)CH(OH) + *Si(OH)", "notation": "A star marks an atom that is bound to the rest of the solid, a dot a dangling bond, and (g) one molecule or atom in the gas.", "surface": "Si(100)-(2×1), with one H on each dimer atom. C took the place of the reacting Si atom.", "molecules": ["H₂O₂, hydrogen peroxide"], "series": [{"series": "A molecule breaks one of a surface atom's bonds (the proton's relay: none; the surface: Si(100)-(2×1), with one H on each dimer atom; the site: 1; the bond: to *Si (a back bond); the atom's end groups: H; the atom's bonds to the solid: 3; the reacting element: C)", "what_changes": "the etchant", "here": "H₂O₂"}, {"series": "A molecule breaks one of a surface atom's bonds (the etchant: H₂O₂; the proton's relay: none; the surface: Si(100)-(2×1), with one H on each dimer atom; the site: 1; the atom's end groups: H; the atom's bonds to the solid: 3; the reacting element: C; the kind of bond: one to the solid)", "what_changes": "the bond", "here": "to *Si (a back bond)"}, {"series": "A molecule breaks one of a surface atom's bonds (the etchant: H₂O₂; the proton's relay: none; the surface: Si(100)-(2×1), with one H on each dimer atom; the site: 1; the bond: to *Si (a back bond); the atom's end groups: H; the atom's bonds to the solid: 3)", "what_changes": "the reacting element", "here": "C"}], "method": {"slab": "The slab was cut from the bulk crystal, with 7 atomic layers and an H-capped back. The lowest 2 layers and their H are held. For this record DFT relaxed all but the 32 held atoms of the slab's 80 (Si₅₅CH₂₄), in a periodic cell of 10.87 by 10.87 Å at 90° (1.18 nm²) that is 25 Å high. The cell's sides and the held atoms' places were set beforehand, with our DFT code, another plane-wave PAW code.", "dft": "Plane-wave PAW DFT in VASP 6.6.1, with a cutoff of 500 eV, a 2×2 mesh of k-points shifted from Γ by 0.5 and 0.5 of a step, Gaussian smearing of 0.01 eV and a dipole correction. Each gas is one molecule in a box, at the same cutoff. The PAW datasets are VASP's C_GW_new, H_GW, O_GW_new and Si, whose projectors are applied in real space on slabs. Structures were converged on r²SCAN+rVV10's own forces, to 0.03 eV/Å unless a doubt says otherwise, by our optimiser, in which a learned potential only chooses the next point. Each energy is then a single point from a fresh start, with its total moment held at a whole number. Where a closed shell on a slab had orbitals that polarise easily, or a narrow gap, a start with opposed moments was tried too, and a triplet if that won, if the gap was narrow or, in r²SCAN+rVV10, if one atom had filled and empty levels close together. A molecule with a small gap was tried at other total moments. Other methods began from r²SCAN+rVV10's moments, and on a slab kept an open shell's total. The lowest state is given, and that search can miss a lower one. The values in HSE06-D3(BJ), rev-vdW-DF2 and RPBE are such single points on r²SCAN+rVV10's structures, and not those methods' own minima or saddles. RPBE has no dispersion term, so can put a state that dispersion binds, as it does a large adsorbed molecule, far too high. Short launches in RPBE start each run, seed its spins, and print the charges of r²SCAN+rVV10's orbitals, which they then hold still. Their energies and forces, of which VASP can warn, aren't used. HSE06's exact exchange is on VASP's coarser grid (PRECFOCK = Fast), which by an estimate puts about 1% of such cases off by 0.02 to 0.05 eV, or over 10% of a small value.", "search": "Paths were searched with the potential PET-MAD (PET-MAD-S 1.6, learned from r²SCAN without spin), with D3(BJ) added. From 2 choices of reacting atoms it relaxed 80 poses with the bonds half made, tried to climb from 16 of them to saddles, and drove the bonds from 26 other starts, and found 0 paths. A path, or another reaction altogether, may exist. Beside those counts, a second search from 40 new starts, with another learned potential, offered DFT no further path. Paths that begin after some other reaction were refused. That was so for 3 of the first search's tries, so another reaction may come first. Products with no other broken bond were also sought from every side of the bond. In a further try DFT led the etchant to the bond along 2 open lines, which PET-MAD had helped to choose. On a line, one of the etchant's atoms was held near points 0.2 Å apart while the rest relaxed roughly, and was then let go. Saddles were sought freely from the humps of any line that ended as asked. Of 2 starts, none gave the step's new bonds with no other change, and 2 took the etchant to another atom or bond.", "zero_point_terms": "They are harmonic, from the vibrations of 14 atoms at and around the reacting bonds, with all the others held. DFT's are from central differences of 0.03 Å, which soften the turning of an X–H, so that a free H₂'s or HF's reads up to about 200i cm⁻¹. "}, "known_errors": ["Where 17 saddles from the same search were set against experiments, mostly for small molecules on silicon and metals, r²SCAN+rVV10's energy from the gas was off by 0.38 eV on average (70% of their mean size), and too low in 16. Against seven measured activation energies of eliminations from silanes, halodisilanes and germanes in the gas, r²SCAN+rVV10 with zero-point terms was off by 0.18 eV on average (8%), and missed our mark on the changes between like reactions (0.28 eV off, or about 100% of their mean size). On those molecules ωB97M-V (7%) and CCSD(T) (5%) met our marks. The highest step of one atom's removal didn't predict the measured activation energies of eight whole etches of Si and SiO₂, and missed our mark. Three of those, all by halogens or their atoms, had a stage for which no path to a stable product was found, and the other five were off by 0.8 eV on average (about 80%). These checks, and any counts of repeated searches, are from calculations in our DFT code, another code. The quickest 26 of 28 steps that were searched afresh in both codes had the same sort of outcome, though in one a search found only a part of the path. Their r²SCAN+rVV10 barriers and other energies differed by a mean 0.018 eV (under 2%), and by at most 0.05 eV but for two reaction energies (0.13 and 0.28 eV), whose searches probably found different products. The other 2 weren't compared.", "In a random 44 steps with a whole barrier, a harder search from another seed moved that by a mean 0.04 eV (3%), and lowered no highest saddle by over 0.05 eV, but in two it found only a barrier 0.3 or 0.5 eV (5 or 48%) higher. Of eight with a partial or stray path, it lowered one by 1.05 eV (75% of those barriers' mean). Of 11 with no barrier, it gave a saddle in one. ", "Energies are electronic ones, extrapolated to no smearing, with no zero-point, thermal or entropy terms and no spin–orbit coupling. They hold for this slab and coverage, and the slab's size wasn't varied for this case."], "doubts": ["In this step both of the molecule's halves form new bonds. A step in which one atom is taken and the rest escapes as a radical wasn't searched, and may be easier.", "This is the flat monohydride, whereas a wafer that was last cleaned in HF is rougher and richer in H."], "reacting_bonds": {"mechanism_searched": "The reacting C atom gains OH, and the Si atom from which it parts gains OH.", "where_the_product's_search_began": "directly", "bonds_to_form": ["C49–O81", "Si48–O82"], "bonds_to_break": ["O81–O82", "C49–Si48"]}, "outcome": "No path for this step was found, so the barrier is unknown. The search ended thus: “The search with the potential found no path.” The product is the lowest that a separate search with the potential found, relaxed by DFT.", "values": [{"quantity": "barrier", "definition": "No path was found.", "eV": null}, {"quantity": "reaction energy", "definition": "The energy of the surface after the step less that of the reactants apart. It's negative where the step releases energy.", "eV": {"r²SCAN+rVV10": -2.77, "HSE06-D3(BJ)": -2.67, "rev-vdW-DF2": -2.59, "RPBE": -1.86}, "agreement": "The slab's 3 methods with dispersion agree on the sign, and span 0.18 eV, or 6% of r²SCAN+rVV10's value. RPBE, without dispersion, has the same sign as r²SCAN+rVV10.", "zero_point_term_to_add_eV": {"r²SCAN+rVV10": 0.11}}], "states": {"about": "All of these are r²SCAN+rVV10's, unless a key names another method. An atom's number is its place in the cell, and a bonded neighbour is any atom within about 1.3 times the sum of the covalent radii, which at a saddle can be a mere contact. Energies count from the surface before the step, with any arriving gas far away. Stiff vibrations are the harmonic ones above 1300 cm⁻¹, of the atoms around the reacting bonds alone. A slab's gap and edges are those of the whole thin slab at its k-points, surface states and underside included, so they aren't the material's own. Those points omit Γ, so they can overstate even the slab's gap, and serve only to compare states. Where a molecule has no bound empty level, its LUMO is a state of its box. The dipole is the whole cell's, and is positive where its positive end is on top. Bader's charges are left out where their basins were doubtful, and on a slab with covalent bonds between like atoms, where their signs can mislead. Hirshfeld's are on another scale, and are usually several times smaller. ", "in_order": [{"state": "the surface before the step", "is": "a minimum", "lengths_Å": {"C49–Si48": 1.96}, "stiff_vibrations_per_cm": [2145, 2157, 3012], "bonded_neighbours_Å": {"Si48": "C49 1.96, Si36 2.33, Si33 2.41, Si56 2.41", "C49": "H73 1.10, Si48 1.96, Si41 1.96, Si52 1.98"}, "hirshfeld_charges_e": {"Si48": 0.1, "C49": -0.25}, "gap_eV": {"r²SCAN+rVV10": 1.65, "HSE06-D3(BJ)": 2.08}, "band_edges_from_the_vacuum_eV": {"r²SCAN+rVV10": {"highest_filled": -5.2, "lowest_empty": -3.55}, "HSE06-D3(BJ)": {"highest_filled": -5.43, "lowest_empty": -3.35}}, "dipole_e_Å": 0.09}, {"state": "the arriving gas", "is": "a molecule of H₂O₂", "lengths_Å": {"O81–O82": 1.45}, "stiff_vibrations_per_cm": [1326, 1430, 3721, 3733], "bonded_neighbours_Å": {"O81": "H83 0.97, O82 1.45", "O82": "H84 0.97, O81 1.45"}, "hirshfeld_charges_e": {"O81": -0.16, "O82": -0.16}, "homo_lumo_gap_eV": {"r²SCAN+rVV10": 5.91, "HSE06-D3(BJ)": 7.35}}, {"state": "the surface after the step", "is": "a minimum", "energy_eV": -2.77, "lengths_Å": {"C49–O81": 1.45, "Si48–O82": 1.65, "O81–O82": 2.51, "C49–Si48": 3.75}, "stiff_vibrations_per_cm": [1344, 2147, 2150, 2927, 3204, 3729], "bonded_neighbours_Å": {"Si48": "O82 1.65, Si33 2.32, Si56 2.36, Si36 2.39", "C49": "H73 1.10, O81 1.45, Si52 1.95, Si41 2.05", "O81": "H83 0.97, C49 1.45", "O82": "H84 0.99, Si48 1.65"}, "hirshfeld_charges_e": {"Si48": 0.15, "C49": -0.1, "O81": -0.15, "O82": -0.29}, "gap_eV": {"r²SCAN+rVV10": 1.84, "HSE06-D3(BJ)": 2.28}, "band_edges_from_the_vacuum_eV": {"r²SCAN+rVV10": {"highest_filled": -5.0, "lowest_empty": -3.16}, "HSE06-D3(BJ)": {"highest_filled": -5.26, "lowest_empty": -2.98}}, "dipole_e_Å": 0.23}]}, "structures": {"about": "Positions in Å of the reacting groups and the atoms that hold them, with the vacuum along +z. The minima and saddles are r²SCAN+rVV10's. The slab is periodic in its plane, so two bonded atoms may be printed a cell apart.", "the surface before the step": "Si33 0.05 5.45 12.52; Si36 2.72 2.71 12.15; Si41 4.05 6.49 13.69; Si48 1.67 4.10 13.69; C49 3.25 4.91 14.53; Si52 4.64 3.52 14.76; Si56 0.60 2.32 14.92; H73 2.97 5.18 15.56", "the surface after the step": "Si33 -0.13 5.43 12.31; Si36 2.70 2.84 12.30; Si41 4.29 6.49 13.92; Si48 1.19 4.08 13.67; C49 4.37 5.05 15.38; Si52 5.12 3.30 14.95; Si56 0.47 2.22 14.93; H73 5.28 5.42 15.89; O81 3.37 4.97 16.41; O82 1.66 5.35 14.61; H83 3.44 5.75 16.98; H84 2.15 5.15 15.45"}, "run_times": ["search for the step's paths with the learned potential PET-MAD and D3(BJ), 2 runs (84 atoms): 1,118 to 4,071 s each on 16 vCPUs (AMD EPYC, Intel Xeon).", "starts for a second search with the learned potential PET-MAD and D3(BJ), 2 runs (84 atoms): 249 to 277 s each on 8 vCPUs (AMD EPYC).", "searches for saddles and their ends with a learned potential, and not DFT, 2 runs (84 atoms): 143 to 439 s each on one shared H100.", "search for the lowest product with the learned potential PET-MAD and D3(BJ) (84 atoms): 472 s on 16 vCPUs (AMD EPYC).", "single points of a molecule or a capped cluster in HSE06-D3(BJ), ωB97M-V, r²SCAN+rVV10, in a triple-zeta basis, in PySCF, 4 runs (28 to 32 atoms): 189 to 400 s each on 16 vCPUs (AMD EPYC, Intel Xeon).", "single points of a molecule or a capped cluster in HSE06-D3(BJ), ωB97M-V, r²SCAN+rVV10, in a triple-zeta basis, in PySCF (4 atoms): 19 s on 8 vCPUs (Intel Xeon).", "search for open lines to the bond with the learned potential PET-MAD and D3(BJ) (84 atoms): 627 s on 16 vCPUs (AMD EPYC).", "search for an intact product with the learned potential PET-MAD and D3(BJ) (84 atoms): 332 s on 16 vCPUs (Intel Xeon)."]}